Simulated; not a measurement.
{"formula": "MgCr2Pd9", "space_group": "P4/mmm", "property": "relaxed structure and formation energy", "method": {"name": "r²SCAN", "program": "dft", "known_error": "On magnetic metals in our tests, it missed measured formation enthalpies by 0.08 eV per atom and volumes by 2% on average. Its competing phases and elements may have used any of our builds. Put on one zero, their energies agreed within 0.13 meV per atom in nine of ten, but about one magnetic run in fifty ended in another state."}, "notes": ["A learned potential took the relaxation's first steps, and DFT finished it. No distortion of lower symmetry was looked for, except any that an order of spins or orbitals brings, so the crystal may be unstable against one.", "The hull is built from a list of measured and predicted phases of these elements, in the same method. Most of those were relaxed by a learned potential and then loosely by DFT, which in a few left the potential's cell as it was.", "In our tests the cohesive energies of 22 transition metals missed by 0.4 eV per atom on average, and a compound carries its elements' errors in proportion.", "The states at the Fermi level are averaged over about 0.1 eV.", "A label such as Pd1 counts that element's sites, in the structure's order.", "Our list of phases has no other structure of this formula, so none was compared.", "r²SCAN puts the magnetic metals Cr, Fe and Co too low in energy beside many of their compounds, so one that has been made can seem unstable, most of all where that element is among its competing phases. In our tests, the formation energies of CoSb, Co₂P, Zr₂Co, HfCo₂, FeGe, FeSi and Cr₃Si lay about 0.1 to 0.2 eV per atom above measured ones, but those of Pt's alloys with Cr or Fe (CrPt₃, FePt, FePt₃ and Fe₃Pt) lay about as far below.", "r²SCAN can give a metal moments that are too large, or that the real one lacks, and can choose the wrong order."], "values": {"formation_energy_eV_per_atom": -0.264, "energy_above_hull_meV_per_atom": 0, "cohesive_energy_eV_per_atom": 4.06, "band_gap_eV": 0.0, "states_at_fermi_level_per_eV_per_atom": 1.15, "unenhanced_sommerfeld_coefficient_mJ_per_K2_per_mol_of_atoms": 2.7, "density_g_per_cm3": 10.09, "volume_Å3_per_atom": 14.89, "magnetic_order": "antiferromagnetic", "kind_of_order_is_decided_in_this_method": true, "net_moment_μB_per_formula_unit": 0.0, "dimensions_of_bonding": 3, "is_polar": false, "nearest_neighbours_Å": {"Cr–Pd": 2.74, "Pd–Pd": 2.75, "Mg–Pd": 2.76}, "neighbours": {"Mg": "12 Pd (4 at 2.76 and 8 at 2.79 Å) [cuboctahedron]", "Cr": "12 Pd (4 at 2.74 and 8 at 2.76 Å) [cuboctahedron]", "Pd1": "4 Mg at 2.76 Å and 8 Pd at 2.79 Å [cuboctahedron]", "Pd2": "8 Pd (4 at 2.75 and 4 at 2.76 Å) and 4 Cr at 2.76 Å [cuboctahedron]", "Pd3": "8 Pd at 2.75 Å and 4 Cr at 2.76 Å [cuboctahedron]", "Pd4": "2 Cr at 2.74 Å, 8 Pd (2 at 2.75, 4 at 2.76 and 2 at 2.79 Å) and 2 Mg at 2.79 Å [cuboctahedron]"}, "shortest_distances_of_other_pairs_Å": {"Cr–Cr": 3.9, "Mg–Mg": 3.9, "Mg–Cr": 3.92}, "lowest_mixture_of_other_formulas": [{"formula": "CrPd3", "space_group": "Pm-3m", "share_of_atoms": 0.667, "formation_energy_eV_per_atom": -0.161, "structure_is_from": "the Materials Project"}, {"formula": "MgPd3", "space_group": "I4/mmm", "share_of_atoms": 0.333, "formation_energy_eV_per_atom": -0.471, "structure_is_from": "the Materials Project"}], "energy_above_that_mixture_meV_per_atom": 0}, "structure": {"cell": {"a": 3.9, "c": 11.746}, "sites": [["Mg", "1a", 0, 0, 0], ["Cr", "2g", 0, 0, 0.3341], ["Pd", "1c", 0.5, 0.5, 0], ["Pd", "2e", 0, 0.5, 0.5], ["Pd", "2h", 0.5, 0.5, 0.3349], ["Pd", "4i", 0, 0.5, 0.1699]], "relaxed_in": "r²SCAN", "before_relaxation": {"source": "a calculated one from the Alexandria database", "space_group": "P4/mmm", "cell": {"a": 3.92, "c": 11.844}, "sites": [["Mg", "1a", 0, 0, 0], ["Cr", "2g", 0, 0, 0.3353], ["Pd", "1c", 0.5, 0.5, 0], ["Pd", "2e", 0, 0.5, 0.5], ["Pd", "2h", 0.5, 0.5, 0.3357], ["Pd", "4i", 0, 0.5, 0.1717]]}}, "notes_on_the_results": {"notes": ["The formation energy is relative to hcp Mg, antiferromagnetic bcc Cr and fcc Pd (ferromagnetic in r²SCAN, unlike the real metal; the moments lower that metal by about 10 meV per Pd atom)."]}, "run_times": {"relaxation_and_ground_state": ["The learned potential PET-OMat, first guess at the structure, which DFT may not use (12 atoms): 7 s on 4 vCPUs (Intel Xeon).", "r²SCAN single point, 3 runs (12 atoms, spin-polarised): from 19 s (50 k-points) to 42 s (256 k-points, light settings) on 4 vCPUs (AMD EPYC), summing to 91 s.", "r²SCAN single point, 12 runs (spin-polarised): from 11 s to 57 s (both of those: 24 atoms, 128 k-points, light settings) on 16 vCPUs, summing to 4.6 min.", "r²SCAN relaxation, 2 runs (spin-polarised): 15 s (12 atoms, 196 k-points, 5 steps) and 27 s (24 atoms, 100 k-points, 4 steps) on 16 vCPUs (AMD EPYC).", "r²SCAN single point with band energies (24 atoms, 243 k-points, bands at 65 k-points, spin-polarised): 59 s on 16 vCPUs (AMD EPYC).", "Together these used 1.8 vCPU-hours."]}}